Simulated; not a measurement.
{"formula": "Hf3Fe8Al", "space_group": "R3m", "property": "magnetocrystalline anisotropy and orbital moments", "method": {"name": "r²SCAN with spin–orbit coupling, in the projected form, by second variation, summed by tetrahedra, without the spins' canting", "program": "dft", "known_error": "On 20 ferromagnetic metals in our tests, given their measured structures and orders, it had the measured easy direction for 16 and the anisotropy constant within a factor of two for 10, but another order can reverse its sign. r²SCAN has no unique form for spins that can tilt. On 60 random magnets with small cells, in the DFT code but with smearing, older PAW data and coarser k-meshes, the spin–orbit part in its multicollinear form, which we trust less, differed from the projected form's by a median of 21%, and had the other sign for 6."}, "notes": ["With so heavy an element, second variation can be a third off a self-consistent result.", "The anisotropy is for 0 K, and includes the dipolar energy. We haven't tested the orbital moments against measurements.", "An element's sites are numbered as they come in the structure.", "The remaining notes are on the crystal's structure and ground state.", "r²SCAN puts the magnetic metals Cr, Fe and Co too low in energy beside many of their compounds, so one that has been made can seem unstable, most of all where that element is among its competing phases.", "r²SCAN can give a metal moments that are too large, or that the real one lacks, and can choose the wrong order."], "values": {"anisotropy_constant_MJ_per_m3": -0.1, "anisotropy_energy_meV_per_magnetic_atom": -0.013, "easy_plane_at_right_angles_to": "c", "direction_is_clear_of_the_k_point_error": true, "field_that_turns_it_out_of_the_plane_T": 0.25, "spin_magnetisation_T": 1.05, "orbital_moments_μB": {"spins along c": {"Hf1": -0.042, "Hf2": -0.036, "Hf3": -0.046, "Fe1": 0.059, "Fe2": 0.062, "Fe3": 0.049, "Fe4": 0.047, "Al": -0.004}, "spins along a": {"Hf1": -0.051, "Hf2": -0.042, "Hf3": -0.04, "Fe1": 0.048, "Fe2": 0.042, "Fe3": 0.051, "Fe4": 0.052, "Al": -0.003}}}, "structure": {"cell": {"a": 4.914, "c": 24.053}, "sites": [["Hf", "3a", 0, 0, 0], ["Hf", "3a", 0, 0, 0.1271], ["Hf", "3a", 0, 0, 0.5055], ["Fe", "3a", 0, 0, 0.3143], ["Fe", "3a", 0, 0, 0.8147], ["Fe", "9b", 0.167, 0.833, 0.3974], ["Fe", "9b", 0.1674, 0.8326, 0.8988], ["Al", "3a", 0, 0, 0.6287]], "relaxed_in": "r²SCAN", "starting_structure": "a calculated one, made by putting other elements into a structure from the Materials Project or the Crystallography Open Database and relaxing it with the learned potential PET-OMat"}, "ground_state": {"method": "r²SCAN", "program": "dft", "energy_above_hull_meV_per_atom": 18, "magnetic_order": "ferrimagnetic"}, "notes_on_the_results": {"notes": ["Spin–orbit coupling is added to the collinear state by second variation. In r²SCAN the spin moments within atomic spheres are Hf1 −0.56, Hf2 −0.56, Hf3 −0.52, Fe1 2.37, Fe2 2.45, Fe3 2.42, Fe4 2.37, Al −0.14 μB. The magnetic atoms are taken to be those of Fe1, Fe2, Fe3 and Fe4.", "The spins lie in the plane at right angles to c. Along c they cost 0.0135 meV per magnetic atom more, so K = −0.103 MJ/m³, to within about 0.021 from the k-points and how they are summed.", "In meV per magnetic atom, the energy along a less that along c is made of −0.0085 from spin–orbit coupling in second variation with smearing, −0.0054 from removing the smearing and +0.0004 from the dipolar fields between the atoms (without a sample's shape). Half the change in each element's spin–orbit energy is Hf −0.0040, Fe −0.0031, Al −0.0009. That splits what two elements cause together equally between them, and would add up to the first part if second order were exact. The shares leave out what removing the smearing adds, so they are at best a rough guide to which element causes the anisotropy.", "Orbital moments are means over a site's atoms, projected on orthogonalised (Löwdin) atomic orbitals, in second variation, and positive where parallel to the atom's spin.", "As a magnet it has no easy axis, and so no magnetic hardness.", "The dipolar part is summed over the spin density of the run without spin–orbit coupling. It leaves out each atom's field on itself, taking an atom to be all the points that lie nearest to it. With touching spheres as the atoms, it would be +0.0005 meV per magnetic atom, in place of +0.0004.", "In its projected form, r²SCAN sees the spin density only along the direction that is being tested, so a tilt of the spins away from that direction has no exchange field. Symmetry lets the spins cant when they lie along some of these directions. The projected form leaves out the energy of that canting, which can exceed the whole anisotropy, and reverse its sign.", "The finest k-mesh has 6,912 points. The directions' energies are summed on it by tetrahedra, which have no smearing but converge more slowly with the k-mesh. The density, the spin and orbital moments and the elements' shares have a Gaussian smearing of 0.1 eV. The PAW data and the cutoff, of 561 eV, are the defaults of the DFT code."]}, "run_times": {"this_property": ["r²SCAN single point (12 atoms, 256 k-points, spin-polarised): 69 s on 8 vCPUs (Intel Xeon).", "NumPy and SciPy, dipolar sum over the spin density: 9 s on 8 vCPUs (Intel Xeon).", "r²SCAN single point with force-theorem magnetic anisotropy, continued from the converged state, 2 runs (12 atoms, 256 k-points, spin-polarised): 7.1 min (2,048-point k-mesh for the non-self-consistent bands) and 14 min (6,912-point k-mesh for the non-self-consistent bands) on 8 vCPUs (Intel Xeon).", "Together these used 3.0 vCPU-hours."]}}